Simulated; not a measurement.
{"formula": "CaZr2TeO8", "space_group": "Cmmm", "property": "point defect", "of": {"defect": "Zr on Te's site"}, "method": {"name": "r²SCAN supercell at one k-point, searched from several starting structures in PBEsol, relaxed in VASP, given its energies by single points in our DFT code, corrected for its size, and set against HSE06's band edges", "program": "VASP 6.6.1 for the supercells' structures, with our DFT code for their energies, our DFT code for the band edges and the permittivity, and pydefect 0.10.1 for the correction", "known_error": "This sort of defect wasn't checked systematically, but donors' levels deeper than 0.1 eV were 0.4 eV from measured ones on average, and anion vacancies' 0.6 eV, and localised holes were up to 0.8 eV too deep; formation energies were 0.5 eV off for Schottky and Frenkel pairs, nearly all in halides, and a like calculation of neutral oxygen vacancies was 0.8 eV off. All those tests but the oxygen vacancies' had VASP's energies for the supercells, and not our DFT code's. The cells weren't relaxed again in our DFT code, which would usually change the energies only slightly. A capture's relaxation and emission peak are more sensitive to that."}, "notes": ["Charges from 0 to −2 were calculated, in a supercell of 48 atoms whose images lie 9.5 Å apart. There, at one mean-value k-point, away from Γ, VASP relaxed nine defect structures with PBEsol, and then, with r²SCAN, the best at each charge that the defect held. A relaxation stops, often at its first step in the second functional, once it is predicted to gain under 4 meV more in the first or 8 meV in the second, and that gain is counted. One that runs out of steps may have up to 50 meV left. The size correction (after Kumagai and Oba) uses a static permittivity of 15.9 to 19.2 by axis.", "Where Zr has a partly filled d or f shell, its levels are less sure, since r²SCAN misplaces such a shell.", "The remaining notes are on the crystal's structure and ground state.", "The gap in r²SCAN is typically 20 to 30% too narrow, by our tests."], "caution": "Some of these results are doubtful; see the notes after them.", "values": {"host_band_gap_eV": 3.94, "stable_charges": [0, -1, -2], "further_charges_may_be_stable": true, "transition_levels": [{"charges": "0/-1", "above_valence_band_eV": null, "below_conduction_band_eV": null}, {"charges": "-1/-2", "above_valence_band_eV": 1.11, "below_conduction_band_eV": 2.83, "kind": "hole localised at the defect"}], "formation_energy_with_fermi_level_at_valence_band_top_eV": {"0": null, "-1": 4.65, "-2": 5.76}, "formation_energy_with_fermi_level_in_mid_gap_eV": 1.82, "growth_for_these_energies": {"favours_the_defect": "most", "chemical_potentials_from_elements_at_0_K_eV": {"Zr": -9.03, "Te": -1.3}, "in_equilibrium_with": ["the phases into which the crystal would decompose, in its place", "O₂ gas at 1000 K and 1 bar", "solid ZrO₂ from the Materials Project", "solid CaZrTeO₆ from our own calculations", "solid Ca₅Te₃O₁₄ from the Materials Project"]}, "opposite_growth": {"chemical_potentials_from_elements_at_0_K_eV": {"Zr": -9.03, "Te": -1.13}, "in_equilibrium_with": ["the phases into which the crystal would decompose, in its place", "O₂ gas at 1000 K and 1 bar", "solid CaZrTeO₆ from our own calculations", "solid CaTe₂O₅ from the Materials Project"], "adds_to_formation_energy_eV": 0.17}, "unpaired_electrons": {"-1": 1, "-2": 0}, "capture_of_a_carrier": {"charge_before": -1, "captures": "electron", "zero_phonon_line_eV": 2.83, "relaxation_energy_eV": 1.42, "mean_phonon_energy_meV": 48, "huang_rhys_factor": 29.3, "classical_barrier_to_nonradiative_capture_eV": 0.35, "emission_peak_if_radiative_eV": 1.41, "emission_width_at_300_K_eV": 0.72}}, "structure": {"cell": {"a": 6.759, "b": 6.889, "c": 6.605}, "sites": [["Ca", "2a", 0, 0, 0], ["Zr", "4l", 0, 0.5, 0.2442], ["Te", "2d", 0, 0, 0.5], ["O", "4i", 0, 0.3204, 0], ["O", "4j", 0, 0.285, 0.5], ["O", "8o", 0.195, 0, 0.2894]], "relaxed_in": "r²SCAN", "starting_structure": "a calculated one from the Alexandria database"}, "ground_state": {"method": "r²SCAN", "program": "our DFT code", "energy_above_hull_meV_per_atom": 63, "magnetic_order": "none"}, "notes_on_the_results": {"notes": ["Aligned by the mean electrostatic potential, HSE06's valence-band top lies 0.80 eV below r²SCAN's, and its conduction-band bottom 0.34 eV above r²SCAN's, whose gap is 2.80 eV with the supercell's settings. These values leave out spin–orbit coupling, which hardly changes the ground state's gap. Unless it is said below, a deep level stays put while those edges move, so its depth changes by that edge's shift.", "The formation energies and levels are from single points in our DFT code with r²SCAN, at the same k-point, on the structures that VASP relaxed: the perfect cell's and the defect's at charges of 0, −1 and −2, and also as the trapped hole distorts it. The elements' energies are our DFT code's too, as the chemical potentials are. The structures, the spins, the orbitals that decide which states count, the band masses and the relaxation that follows a capture are VASP's. So are r²SCAN's own gap and band edges above, and the energy by which the perfect crystal traps a carrier, which therefore compares only roughly with the energies here.", "The level (0/−1) isn't given: a further hole may well be held like the one before it, but this method can't show how deeply. At the level (−1/−2) the hole is localised on a single O (one with 3 Zr neighbours). Its energy is taken from the orbital that it empties, in the distorted cell with that orbital filled, since r²SCAN would spread it out, and moves with the valence-band top from r²SCAN to HSE06. It isn't known whether the defect can turn positive.", "At a charge of −2, it has 6 O at 2.06 to 2.16 Å, where Te had 6 O at 1.92 to 1.96 Å. At a charge of −1 the defect has the localised hole. 78% of its orbital is on one O. The O's 3 bonds to Zr, of 2.09 to 2.16 Å, lengthen by 0.16 Å.", "These energies put the crystal 63 meV per atom above its competing phases of other formulas, so it is taken as level with them, which narrows the chemical potentials' range or fixes them.", "At a charge of −1 the defect can capture an electron from the conduction-band bottom, which frees 2.83 eV. The atoms then move, by 3.2 amu^½ Å in mass-weighted distance, and give 1.42 eV to phonons, so the emission peaks at 1.41 eV. Of that relaxation, 0.46 eV is the correction for the cell's size, mostly for the ions' polarisation beyond it. The motion and its forces are only those within the cell. By the forces that set off that motion, the phonons' mean energy is 48 meV, and so the Huang–Rhys factor is 29. That makes the band 0.62 eV wide at half its height in the cold, and 0.72 eV at 300 K. The two states' parabolas cross 0.35 eV up, which is the classical barrier to capture without light. Any error in HSE06's gap passes into these energies. Stiff modes rule the phonons' mean energy, so the Huang–Rhys factor is a lower bound. This isn't the light of a transition within Zr's own d or f shells, which wasn't calculated. The electron is taken from its band's edge, though by this method it first traps itself in this crystal, by 0.45 eV, which would lower the zero-phonon line by as much. In our tests in GaN, this method's emission peaks were 0.15 to 0.9 eV too low.", "These further numbers aren't settled. By r²SCAN's own states, at 0, −1 and −2, without the trapped one, (0/−1) lies 0.12 eV inside the valence band. A carrier in a wide orbital is counted from its band edge there, and moves with it from r²SCAN to HSE06. The energy of so spread a hole depends on the cell. At its one k-point, the perfect crystal's highest filled level lies 0.16 eV below the valence-band top.", "By this method a hole also traps itself in the perfect crystal, by 0.57 eV, so no more than the rest of its depth binds it to the defect.", "These numbers aren't settled, and are only for information. With the Fermi level at the valence-band top, the formation energy came out at 4.54 eV or less at a charge of 0. A bound isn't a run's energy, but that of the next charge with a weakly bound carrier added.", "O₂ is taken as no richer than at 1000 K and 1 bar, and all else is at 0 K. With the Fermi level less than 1.06 eV below the conduction-band bottom its energy is below zero, so it would form until it had pushed the Fermi level back. No growth is in equilibrium with so unstable a crystal. Its own atoms' chemical potentials are on average 0.06 eV higher than those that are used, and one element's may be many times that, which would shift the formation energies, but not the levels.", "Only the nearest neighbours are listed, so longer bonds may be left out. HSE06 often makes so wide a gap too narrow, by a few tenths of an eV or, in the widest, by over 2 eV, so levels may lie further from one edge or both than is given, and one just inside the true gap may be missed. The edges' error also passes into the formation energies of charged states, and of those with a shallow or localised carrier."]}, "run_times": {"this_property": ["Our DFT code, r²SCAN single point (12 atoms, 72 k-points): 8 s on 4 vCPUs (Intel Xeon).", "Our DFT code, HSE06 single point (12 atoms, 64 k-points): 36 s on 16 vCPUs (Intel Xeon).", "Our DFT code, r²SCAN single point with band energies (12 atoms, 108 k-points, bands at 4 k-points): 10 s on 4 vCPUs (Intel Xeon).", "Our DFT code, r²SCAN DFPT Γ-point phonons, permittivity and Born charges with their ground state (12 atoms, 72 k-points, further k-points of its own for the field's response): 27 s on 16 vCPUs (AMD EPYC).", "pydefect, finite-size charge corrections, 16 runs: 2 to 3 s each on 4 vCPUs (AMD EPYC), summing to 42 s.", "Our DFT code, r²SCAN single point, 5 runs (48 atoms, 1 k-point): from 7 s (charged cell) to 14 s on 4 vCPUs (Intel Xeon), summing to 50 s.", "Our DFT code, r²SCAN single point with band energies (12 atoms, 108 k-points, bands at 14 k-points): 9 s on 4 vCPUs (Intel Xeon).", "Its runs, timed or not, include those on the perfect crystal, and any on an element, but not those behind its hull of competing phases."]}}